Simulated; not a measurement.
{"formula": "Ca2Pt3AgSi4", "space_group": "P-4m2", "property": "Bader charges", "method": {"name": "r²SCAN, with Bader's analysis of the density", "program": "our DFT code", "known_error": "In our tests on over 100 crystals, our DFT code's and VASP's mean charges of an element differed by 0.01 e in the median, and by about 0.3 e at most, in perchlorates, where our DFT code's match a calculation with all the electrons."}, "notes": ["Sites are numbered by element in the order of the structure's list, and are given only where an element's atoms differ by 0.05 e or more.", "A Bader charge is not an oxidation state: in a salt it's usually smaller, and in an alloy it also counts how the atoms share the space.", "Our own script averages the atoms' charges, and gives any maximum of the density on a bond between two like atoms of a non-metal or metalloid to those atoms.", "Electrons between the atoms, as in an electride, count as an atom's unless the density has a maximum there.", "The values leave out spin–orbit coupling."], "values": {"mean_charges_e": {"Ca": 1.43, "Pt": -1.82, "Ag": -0.34, "Si": 0.74}, "charges_of_unlike_sites_e": {"Pt1": -1.29, "Pt2": -2.09, "Si1": 1.03, "Si2": 0.99, "Si3": 0.47}, "mean_basin_volumes_Å3": {"Ca": 13.1, "Pt": 25.9, "Ag": 18.8, "Si": 13.7}}, "structure": {"cell": {"a": 4.222, "c": 9.956}, "sites": [["Ca", "2g", 0, 0.5, 0.2549], ["Pt", "1a", 0, 0, 0], ["Pt", "2g", 0, 0.5, 0.6222], ["Ag", "1b", 0.5, 0.5, 0], ["Si", "1c", 0.5, 0.5, 0.5], ["Si", "1d", 0, 0, 0.5], ["Si", "2g", 0, 0.5, 0.8623]], "relaxed_in": "r²SCAN", "starting_structure": "a calculated one from the Alexandria database"}, "ground_state": {"method": "r²SCAN", "program": "our DFT code", "energy_above_hull_meV_per_atom": 25, "magnetic_order": "none"}, "run_times": {"this_property": ["Our DFT code, r²SCAN single point with Bader charges (10 atoms, 486 k-points): 40 s on 4 vCPUs (AMD EPYC)."]}}